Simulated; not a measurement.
{"formula": "Ca2La3Mg3", "space_group": "Immm", "property": "magnetic moments under pressure", "method": {"name": "r²SCAN, from cells of slightly less and more volume with the shape and atoms relaxed, at 0 K", "program": "dft", "known_error": "In our tests of r²SCAN on three strongly magnetic metals, the net moment's fall with pressure was within 12% of the measured one in two of them, but three times too small in YFe₂, and in 29 crystals whose d ln m/d ln V was 1 or more, another meta-GGA found no magnetic order in half, and typically differed by a factor of two in the rest."}, "notes": ["The remaining notes are on the crystal's structure and ground state.", "r²SCAN can give a metal moments that are too large, or that the real one lacks, and can choose the wrong order."], "caution": "The crystal's structure or ground state is in some doubt; see the notes after the results.", "values": {"log_moment_slope_with_log_volume": 0.73, "hydrostatic_bulk_modulus_GPa": 27.0}, "structure": {"cell": {"a": 3.969, "b": 5.799, "c": 23.758}, "sites": [["Ca", "4i", 0, 0, 0.2335], ["La", "2a", 0, 0, 0], ["La", "4j", 0.5, 0, 0.3819], ["Mg", "2c", 0.5, 0.5, 0], ["Mg", "4j", 0.5, 0, 0.1176]], "relaxed_in": "r²SCAN", "starting_structure": "a calculated one from the Alexandria database"}, "ground_state": {"method": "r²SCAN", "program": "dft", "energy_above_hull_meV_per_atom": 48, "magnetic_order": "ferrimagnetic", "kind_of_order_is_decided_in_this_method": false}, "notes_on_the_results": {"notes": ["With 2% less and more volume (steps of 0.02 in ln V), and the shape and atoms relaxed, in the same magnetic order, the pressure changes by +0.56 and −0.52 GPa, which is a bulk modulus of 27.0 GPa. Each 1% of volume changes a by 0.27%, b by 0.33% and c by 0.40%.", "The integral of the spin density's size, which is 0.27 μB per atom, changes by −1.45% when squeezed and by +1.46% when stretched, so d ln m/d ln V is 0.73. The net moment changes by +0.081 and −0.097 μB per formula unit.", "The remaining notes are on the crystal's structure and ground state.", "The magnetic order is undecided, since the lowest states are too close to rank with confidence."]}, "run_times": {"this_property": ["r²SCAN relaxation in a fixed cell, 8 runs (8 atoms, 392 k-points, spin-polarised): from 28 s (2 steps) to 1.8 min (3 steps) on 16 vCPUs, summing to 10 min."]}}